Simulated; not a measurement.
{"film": "amorphous Ga–Zn oxide (Ga:Zn = 2:1)", "defect": "two H in an oxygen vacancy", "method": "Plane-wave PAW DFT in VASP 6.6.1, with the potentials In_d, Ga_d_GW, Zn, O and H, at 450 eV, in a periodic amorphous cell of about 72 metal atoms, made self-consistent at the one k-point (¼, ¼, ¼). Each run begins with a rough one in PBEsol, which in a charged cell gives a BRMIX warning, as it starts from neutral atoms. Every run is a single point at a structure that r²SCAN relaxed in our DFT code, in a cell that a learned potential had quenched. A defect's structure is a minimum from a search about one site. It needn't be the lowest there, nor its charge the stable one. The cell has one defect for about 100 O, and a uniform background cancels any charge. Its O are matched to the perfect film's by the least movement, which also names any vacant site, and a distance from the defect is from the nearest of that site and its H. r²SCAN and LAK are meta-GGAs, and HSE06 is a screened hybrid. A shift is a core electron's binding energy, as XPS sees it, less its element's mean in the perfect cell. An initial-state shift has no hole, and is that of the depth of r²SCAN's 1s level, for the metals too. A shift with the hole comes from the cost in total energy of taking an electron from one atom's O 1s, In 3d, Ga 2p or Zn 2p shell and out of the cell, while the valence electrons relax, without spin, and the atoms and the other core electrons are held. That cost less the 1s level's depth is set against its mean over eight O, or two atoms of that metal, drawn at random from the perfect cell, and the difference is added to the initial-state shift. A defect's cell is aligned with the perfect one on the levels of the half of the atoms that lie furthest from the defect. The atoms described are any hydroxyl's O, the nearest metal to any H on metal and, where electrons are trapped, the nearby metal or pair of metals whose spheres gain most s electrons in r²SCAN. Beside an H, those must also match the metals that hold the electrons in our DFT code. If that leaves no O or no metal, the most changed one is added, which is that within 4 Å whose 1s level the defect moves most, up or down. In, Ga and Zn count as bonded to O within 2.65, 2.35 and 2.5 Å, and to H within 2.45, 2.2 and 2.25, and H to O within 1.3.", "film's_making": "The film is modelled by 8 cubic, periodic and stoichiometric cells of 168 atoms, with no surface and no hydrogen of their own. A learned potential cooled each from a melt, at 10 K/ps from 1,900 to 700 K, at no pressure. r²SCAN relaxed the cells to zero pressure, though a cube keeps a shear stress of about 1 GPa, and aged them: it put a vacancy (neutral, and +2) or a proton at each O, or a hydride beside each metal atom, relaxed, undid that and relaxed again, and kept any form that was over 0.04 eV lower with no O–O or metal–metal bond. A wider search can still find lower ones. A sputtered or ALD film isn't made so, and its structure may differ.", "known_errors": "An initial-state shift can have the wrong sign beside a defect: in our first 450 or so defects, r²SCAN's hole added 0.4 to 1.0 eV at a hydroxyl, and took 0.3 to 1.0 eV from a metal with trapped electrons, 0.2 ± 0.1 from a hydride's metal and 0.1 ± 0.2 from an O beside a vacancy. Beside a charged defect that was alone, with no free carriers, the shifts would be roughly 0.2 eV higher for each positive charge and lower for each negative one, which can be 100% of them, and that isn't added. The few drawn atoms leave the zero of the shifts with a hole unsure by about 0.04 eV, or 8% of a shift of 0.5 eV. In five defects' cells, a cutoff of 600 eV or four k-points moved r²SCAN's shifts by at most 0.01 eV, or 2% of their mean size. Between gases, such shifts were within about 5% of those of PySCF with all electrons, though each metal had only two or three gases. No larger cell was tried, and no second code has repeated a film.", "lab_check": "Against hydroxyls' measured O 1s shifts in eight crystalline hydroxides and oxyhydroxides, r²SCAN's were 14% (0.16 eV) off on average, mostly too small, which passes our bar of 25%. LAK's and HSE06's were 12% off. In amorphous InGaZnO₄, ZnGa₂O₄ and ZnAl₂O₄, seven separations of O 1s from a metal's line, less the same in that metal's own oxide, were 92% (0.23 eV) off in r²SCAN, which misses that bar, though the sources themselves scatter by 0.1 to 0.3 eV. The shifts of metal–metal bonds in GaSe and InSe had the right sign and were 33% too small, but are too few for a test. No shift at a vacancy or a hydride was checked.", "series": "XPS shifts: pairs of H in oxygen vacancies in amorphous Ga–Zn oxide (Ga:Zn = 2:1)", "cell": {"name": "cell 6, site 79", "atoms_with_no_defect": "Ga48 Zn24 O96", "side_Å": 12.84, "film's_density_g/cm³": 5.08}, "charge": "0", "hydrogen_is": "two H on metals", "metals_about_the_vacant_site_in_the_perfect_film": "Ga3", "atoms_within_4_Å_of_the_defect_or_described_below,_by_their_numbers_in_this_cell,_xyz_in_Å": "the vacant site: 0.71 -0.66 -0.44; H 167: 0.00 0.00 0.00; H 168: 0.96 -1.50 -1.01; Ga 40: 2.44 -1.84 -0.94; Ga 24: 0.89 1.13 -0.85; Ga 35: -0.35 -0.99 1.37; O 101: 0.86 2.31 0.59; O 128: 1.29 -1.46 1.95; O 120: -0.97 -2.66 -2.29; O 157: 2.59 0.89 -1.44; O 136: -2.44 -0.09 -1.01; O 160: -0.90 0.46 2.45; O 79: -0.21 1.78 -2.14; Ga 38: -0.62 2.17 1.70; O 90: 2.83 -3.61 -1.31; O 105: 3.26 -1.47 -2.67; O 135: -1.59 -2.22 0.87; O 121: 3.58 -1.41 0.42; Ga 8: -1.90 1.06 -2.37; Zn 49: -2.29 -2.10 -1.00; O 161: -2.18 2.35 0.73; Ga 16: -3.19 0.87 0.37; Zn 68: -0.95 -1.65 -3.93; Ga 20: 2.55 -0.21 2.53; Ga 32: 3.29 0.30 -3.09; Ga 6: -0.60 -4.42 -2.52; Ga 42: 3.67 -3.31 -2.87; O 156: 0.33 -5.24 -1.21; O 154: 0.61 -0.87 -4.81; O 96: 1.56 1.07 3.43", "atoms": [{"line": "O 1s of atom 90", "is": "the most changed O within 4 Å", "neighbours_(and_how_many_O_each_metal_has)": "Ga at 1.80 Å (4 O), Ga at 1.85 Å (3 O), Zn at 1.91 Å (4 O)", "from_the_defect_Å": 2.83, "in_the_perfect_film": "Ga at 1.83 Å (4 O), Ga at 1.85 Å (4 O), Zn at 1.96 Å (4 O)", "moved_from_there_Å": 0.43, "initial-state_shift_in_r²SCAN_eV": -0.59, "of_which_the_change_from_the_perfect_film_eV": -0.45, "shift_with_the_hole_eV": {"r²SCAN": -0.41, "LAK": -0.43, "HSE06": -0.43}}, {"line": "Ga 2p of atom 24", "is": "the nearest metal to an H on metal", "neighbours": "O at 1.81, 1.82 and 1.86 Å; H at 1.67 Å; nearest metal Ga at 3.12 Å", "from_the_defect_Å": 1.67, "in_the_perfect_film": "O at 1.81, 1.81, 1.86 and 1.87 Å; nearest metal Ga at 3.05 Å", "moved_from_there_Å": 0.13, "initial-state_shift_in_r²SCAN_eV": 0.66, "of_which_the_change_from_the_perfect_film_eV": 0.39, "shift_with_the_hole_eV": {"r²SCAN": 0.42, "LAK": 0.42, "HSE06": 0.45}}, {"line": "Ga 2p of atom 40", "is": "the nearest metal to an H on metal", "neighbours": "O at 1.83, 1.85 and 1.95 Å; H at 1.52 Å; nearest metal Ga at 2.72 Å", "from_the_defect_Å": 1.52, "in_the_perfect_film": "O at 1.83, 1.85, 1.90 and 1.93 Å; nearest metal Ga at 2.77 Å", "moved_from_there_Å": 0.29, "initial-state_shift_in_r²SCAN_eV": -0.33, "of_which_the_change_from_the_perfect_film_eV": -0.75, "shift_with_the_hole_eV": {"r²SCAN": -0.41, "LAK": -0.44, "HSE06": -0.47}}], "other_atoms_within_4_Å": {"columns": "the atom (and its neighbours), its distance from the defect in Å, its initial-state shift in r²SCAN, and the change in that from the perfect film, in eV", "rows": ["Ga 35 (3 O and 1 H, was 4 O) 1.73 0.66 0.35", "O 101 (Ga3) 2.53 0.70 -0.04", "O 128 (Ga2Zn) 2.58 0.04 0.22", "O 120 (GaZn2) 2.58 -0.42 0.00", "O 157 (Ga2Zn) 2.64 0.39 0.28", "O 136 (Ga2Zn) 2.65 0.09 -0.03", "O 160 (Ga4, was Ga3) 2.65 0.63 0.21", "O 79 (Ga2Zn) 2.79 0.27 -0.04", "Ga 38 (4 O) 2.82 0.44 0.11", "O 105 (Ga3) 2.84 0.01 -0.36", "O 135 (Ga2Zn) 2.86 0.26 0.15", "O 121 (Ga2Zn) 2.99 -0.19 -0.29", "Ga 8 (4 O) 3.22 -0.06 -0.02", "Zn 49 (4 O) 3.26 -0.21 0.03", "O 161 (Ga2Zn) 3.29 -0.14 0.06", "Ga 16 (4 O) 3.33 -0.10 0.05", "Zn 68 (4 O) 3.49 -0.22 -0.01", "Ga 20 (4 O) 3.52 0.22 0.09", "Ga 32 (4 O) 3.60 0.21 0.06", "Ga 6 (4 O) 3.64 -0.22 0.04", "Ga 42 (4 O) 3.75 -0.15 -0.34", "O 156 (GaZn2) 3.79 -0.37 0.06", "O 154 (Ga2Zn) 3.86 0.26 -0.01", "O 96 (Ga2Zn) 3.92 -0.22 0.04"]}, "initial-state_shifts_in_r²SCAN_of_the_cell's_95_O": {"mean_change_from_the_perfect_film_of_the_15_within_4_Å_eV": -0.01, "greatest_eV": {"here": 0.83, "at_the_same_sites_in_the_perfect_film": 0.83}, "number_over_+0.8_eV": {"here": 1, "at_the_same_sites_in_the_perfect_film": 1}}, "mean_seconds_for_one_hole_on_16_vCPUs,_with_the_last_two_starting_from_r²SCAN's_orbitals": {"the start in PBEsol": 245, "r²SCAN": 289, "LAK": 362, "HSE06": 2660}, "run_times": ["r²SCAN ground state, with core levels and field gradients, in VASP, 2 runs (168 to 169 atoms): 411 to 554 s each on 16 vCPUs (AMD EPYC, Intel Xeon).", "single points with a core hole in r²SCAN, then LAK, then HSE06, in VASP, 3 runs (169 atoms): 2,838 to 4,186 s each on 16 vCPUs (AMD EPYC, Intel Xeon).", "LAK ground state, with core levels and field gradients, in VASP (169 atoms): 599 s on 16 vCPUs (Intel Xeon).", "HSE06 ground state, with core levels and field gradients, in VASP (169 atoms): 4,094 s on 16 vCPUs (AMD EPYC)."]}